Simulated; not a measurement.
{"molecule": "Zn(OAc)", "what": "The cross section and rate for the ionisation of (acetato)zinc by electrons, with its polarisability, in the gas", "formula": "C2H3O2Zn", "ligands": {"OAc": "acetato"}, "about": "Each species is calculated as one molecule in vacuum, in its lowest form found. Molecules are chosen to fill series, and some have never been made.", "series": ["The ions of M(OAc), in the gas", "The ions of ZnX, in the gas"], "method": {"structure": "The lowest form found of the neutral, a doublet, from starts that the learned potential OrbMol-v2 proposed. It was relaxed in ωB97X-D3(BJ), in PySCF.", "cross_section": "The binary-encounter-Bethe (BEB) model of Kim and Rudd (Phys. Rev. A 50, 3954), a formula with no fitted constant, on the binding and kinetic energies of Hartree–Fock orbitals from PySCF 2.15.1. Those are in def2-TZVP. The level with the largest share (98%) of the orbital that ωB97X-D3(BJ)'s ion lacks is moved to ωB97M-V's vertical ionisation energy, as is any that lies above that, and the others keep Hartree–Fock's energies, which are often too deep. The rates depend strongly on those levels, so they're rougher than the peak. It's the total over all the ions that a collision gives, but leaves out excitation followed by autoionisation. Orbitals of like energies are listed together. Atoms beyond Ne have that basis uncontracted, and SBKJC core potentials, after Huo and Kim (Chem. Phys. Lett. 319, 576). Ionisation from those cores is left out.", "on_G₀W₀'s_levels": "The same sum, on ωB97X-D3(BJ)'s orbitals in that basis, with their binding energies from PySCF's G₀W₀ (density-fitted, by analytic continuation), and with no level moved. Each estimates a band of the photoelectron spectrum, without spin–orbit coupling, though beyond about 20 eV a real band often breaks up into satellites. Levels that DFT puts deeper than 40 eV only keep DFT's energies, and are marked so. A level's make-up is Löwdin's, in the free atoms' orbitals. Each spin has levels of its own, which only roughly stand for the ion's multiplets.", "dipole_and_polarisability": "ωB97M-V without its VV10 term, in PySCF, with all electrons in x2c-TZVPPall and diffuse functions. The polarisability is the electronic part alone, from the dipole in small static fields."}, "checks_against_measurements": ["On 13 measured peak cross sections of main-group molecules (etchants, CO2 and halides of Si, Ga, Ge and Sn), BEB on Hartree–Fock's levels is off by a mean of 1.54 Å² (20.6%), and it misses the limits that were set beforehand (20% in values, 50% in their differences, and 85% of those with the right sign). Its mean signed error is -9.8%, and its largest is 3.71 Å². Its differences between related molecules are 38% off, and 10 of the 11 that are clearly not zero have the right sign. On those 13, BEB on G₀W₀'s levels is off by 22.7%, and misses the limits too. On 7 more (alcohols, oxides of nitrogen and C2H2), which are too few to judge, the two are off by 12.5% and 20.6%, or 16.1% and 19.5% with a rough value for SiMe4.", "The rates, and the cross sections away from the peak, aren't checked.", "On 240 measured photoelectron bands up to 20 eV, of 50 small closed-shell molecules with no metal (matched in order), G₀W₀ is off by a mean of 0.24 eV (1.6%) and at most 1.0 eV, which passes the limit of 3% that was set beforehand. On 58 measured first bands of closed shells, many with heavy atoms, G₀W₀ is off by a mean of 0.15 eV (1.3%) and at most 0.5 eV, which passes the limit of 3% that was set beforehand. Radicals' aren't checked.", "On 16 measured polarisabilities (of hydrides, halides, three metallocenes and OsO4), ωB97M-V is off by a mean of 0.31 Å³ (3.6%), which passes the limit of 6% that was set beforehand, as do its trends. It had no case like this one, so this counts as unchecked."], "vertical_ionisation_energy_eV": {"ωB97M-V": 8.19, "PBE0-D3(BJ)": 8.21, "r²SCAN-D4": 8.29, "B2GP-PLYP-D3(BJ)": 8.19, "CCSD(T)": 8.19}, "Hartree–Fock_orbitals_[binding_eV,kinetic_eV,electrons]": [[8.3, 20.1, 1, "moved to the ionisation energy"], [12.3, 62.4, 2], [12.3, 71.1, 1], [12.6, 72.1, 1], [13.1, 53.3, 1], [13.6, 50.9, 1], [14.8, 38.4, 2], [15.4, 35.4, 2], [17.2, 39.6, 2], [17.8, 67.5, 2], [18.1, 59.9, 2], [20.5, 69.9, 2], [22.1, 293.3, 10], [27.5, 39.0, 2], [35.7, 77.2, 2], [39.1, 67.0, 2], [106.6, 151.0, 6], [158.8, 79.1, 2], [307.7, 436.0, 4], [559.1, 794.4, 4]], "BEB_cross_section_Å²": {"10 eV": 0.258, "12 eV": 0.523, "15 eV": 1.19, "20 eV": 2.84, "30 eV": 5.71, "50 eV": 8.47, "70 eV": 9.38, "100 eV": 9.54, "200 eV": 8.23, "500 eV": 5.31, "1000 eV": 3.39}, "its_peak": {"eV": 90, "Å²": 9.57}, "BEB_rate_coefficient_for_Maxwellian_electrons_m³_per_s": {"kT = 2 eV": {"value": 3e-16, "with_the_methods'_highest_and_lowest_ionisation_energies": [2.9e-16, 3.1e-16]}, "kT = 3 eV": {"value": 1.9e-15, "with_the_methods'_highest_and_lowest_ionisation_energies": [1.9e-15, 1.9e-15]}, "kT = 5 eV": {"value": 1.1e-14, "with_the_methods'_highest_and_lowest_ionisation_energies": [1.1e-14, 1.1e-14]}, "kT = 10 eV": {"value": 5.9e-14, "with_the_methods'_highest_and_lowest_ionisation_energies": [5.8e-14, 5.9e-14]}}, "on_G₀W₀'s_levels": {"G₀W₀_levels_[binding_eV,kinetic_eV,electrons,make-up]": [[8.2, 27.5, 1, "67% Zn 4s"], [10.6, 78.7, 1, "93% O 2p"], [10.9, 78.8, 1, "93% O 2p"], [11.2, 65.9, 2, "99% O 2p"], [11.9, 53.4, 1, "56% O 2p, 21% C 2p"], [12.4, 50.6, 1, "48% O 2p, 22% C 2p"], [13.8, 43.9, 2, "42% C 2p, 31% O 2p"], [14.5, 42.7, 2, "43% C 2p, 28% H 1s"], [15.9, 126.0, 3, "34% O 2p, 27% Zn 3d"], [15.9, 133.0, 1, "33% O 2p, 30% Zn 3d"], [16.0, 75.2, 2, "47% C 2p, 24% O 2p"], [17.4, 296.7, 4, "97% Zn 3d"], [17.5, 261.1, 2, "85% Zn 3d"], [17.6, 221.7, 4, "70% Zn 3d"], [18.4, 66.6, 2, "32% O 2p"], [24.2, 39.5, 2, "47% C 2s, 24% H 1s"], [30.1, 78.5, 2, "68% O 2s, 29% C 2p"], [33.1, 67.3, 2, "54% O 2s, 26% C 2s"], [90.6, 150.3, 6, "100% Zn 3p", "DFT's"], [137.8, 78.7, 2, "100% Zn 3s", "DFT's"], [281.5, 435.5, 4, "99% C 1s", "DFT's"], [522.8, 793.8, 4, "100% O 1s", "DFT's"]], "BEB_cross_section_Å²": {"10 eV": 0.211, "12 eV": 0.565, "15 eV": 1.47, "20 eV": 3.43, "30 eV": 6.53, "50 eV": 9.5, "70 eV": 10.5, "100 eV": 10.7, "200 eV": 9.36, "500 eV": 6.12, "1000 eV": 3.92}, "its_peak": {"eV": 93, "Å²": 10.7}, "BEB_rate_coefficient_for_Maxwellian_electrons_m³_per_s": {"kT = 2 eV": 3.2e-16, "kT = 3 eV": 2.2e-15, "kT = 5 eV": 1.3e-14, "kT = 10 eV": 6.7e-14}, "agreement": "Its first level, at 8.22 eV, is within 1% of ωB97M-V's vertical ionisation energy. Its peak is 12% above that on Hartree–Fock's levels, and its rate at kT = 3 eV is 13% above theirs."}, "in_ωB97M-V": {"dipole_moment_D": 0.38, "mean_polarisability_Å³": 9.39}, "atoms_in_ωB97X-D3(BJ)_Å": "Zn 0.000 0.000 0.000; O -1.460 0.726 1.295; C -1.631 1.696 0.496; C -2.671 2.741 0.788; O -0.938 1.769 -0.565; H -3.596 2.447 0.284; H -2.357 3.705 0.390; H -2.861 2.799 1.858", "run_times": ["ωB97X-D3(BJ) relaxations of a neutral species, with its vibrations, and its single points in four functionals and with spin–orbit coupling, and its ions at that structure, its Hartree–Fock orbitals and its dipole in small fields, in PySCF (8 atoms): 766 s on 4 vCPUs (AMD EPYC).", "ωB97X-D3(BJ) single points of a neutral and its cation, with the neutral's Hartree–Fock orbitals and G0W0 levels, in PySCF (8 atoms): 123 s on 4 vCPUs (AMD EPYC)."]}